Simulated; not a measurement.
{"material": "amorphous SiO₂/largely crystalline HfO₂ with an oxide layer of 75% Sc and 25% P", "family": "dipole layers between amorphous silica and largely crystalline hafnia", "design": {"dopant": "P", "codopant": "Sc", "share": 75}, "added_cations_1e14_per_cm2": {"P": 1.81, "Sc": 5.44}, "method": "Learned potentials made this structure. NEP89 quenched the two films, and PET-MAD relaxed them, and then, with every mass set to 25 u, melted the middle of the stack at 5000 K, held it at 3200 K for 4.5 ps, cooled it to 1400 K in 9 ps and then to 100 K, and relaxed it. r²SCAN at 500 eV (PAW, Γ point, dipole correction) then relaxed it for up to 12 steps, towards 0.12 eV/Å. Atoms tagged 0 stayed where the potentials put them, and those tagged 2 moved as one body. The undoped stacks' and crystalline oxides' values were calculated beforehand in the DFT code, with the same PAW files. A threshold shift is the vacuum step of a blank, which is the same stack with a layer of HfO₂, less this stack's. In trials with P alone, no chain of bonds joined the silica to the hafnia in 3 of 16 cells. The shift of such a cell is that of two separate faces with the oxide between them, and not of a bonded gate stack.", "check_against_measurements": "This method missed its check: for six elements, differences between mean shifts were 0.32 V off, where 0.25 was allowed and predicting no change gives 0.44. That supports a large change's direction, and not its size. The other quantities are unchecked. No measured shift was compared for P. Measured with Sc alone, in other stacks: −0.05 V for a whole film of its oxide, with fixed charge taken out (Adachi et al., ECS Transactions 11(4), 157, 2007).", "limits": "There is no silicon channel, gate metal or fixed charge, and the layer was put at the interface by hand. The potentials have no explicit long-range electrostatics. PET-MAD's energies favour large dipoles more than r²SCAN's do, so it probably exaggerates differences between layers. The slab's free faces can set its gap. The melt's height is fixed by an assumed volume for each oxide, which the added thickness mostly repeats.", "note": "This is one small glass. Its step scatters from glass to glass by 0.6 to 1.2 V, depending on the layer, so only the mean of many is a prediction. A state's shares are as the DFT code divides it among the atoms, and another division would give other shares.", "zero_of_the_shifts": "The blank only adds HfO₂ to HfO₂, which should shift nothing, yet its vacuum step lies 0.26 ± 0.05 V from that of the stack with no layer, for an unknown cause. So the zero of these shifts is unsure by about that much, and those from the blank were mostly more negative than the measured ones. This layer's mean shift is negative from the blank and positive from the stack with no layer, so the calculation doesn't show which way it moves a threshold.", "threshold_shift_of_all_cells_V": {"mean": -0.219, "standard_error": 0.077, "cells": 128, "mean_from_the_stack_with_no_layer": 0.046}, "r2SCAN": {"vacuum_step_hafnia_less_silica_eV": -1.366, "slab_gap_eV": 4.201, "highest_filled_state_shares": {"O": 0.93, "Si": 0.01, "Hf": 0.05, "Sc": 0.01, "P": 0.0}, "lowest_empty_state_shares": {"O": 0.34, "Si": 0.01, "Hf": 0.08, "Sc": 0.57, "P": 0.0}, "threshold_shift_V": -0.578, "largest_force_left_eV_per_angstrom": 0.132, "dopants": {"P": {"effective_coordination_number": 3.96, "oxygen_bond_angstrom": 1.542, "share_of_its_oxygens_on_Si": 0.25, "share_of_its_oxygens_on_Hf": 0.25}, "Sc": {"effective_coordination_number": 4.82, "oxygen_bond_angstrom": 2.065, "share_of_its_oxygens_on_Si": 0.23, "share_of_its_oxygens_on_Hf": 0.62}}, "Si_O_Si_bridges": 43, "oxygens_on_one_Si": 10, "O_O_bonds": 0}, "structure_from_the_learned_potentials": {"cell_angstrom": [10.5, 10.5, 29.0], "elements": "O O O O O Si Si O Si Si Si Si O O O O O O Si O O O Si O Si Si O Si Si O O O O O O Si O O O O Si O O O O Si Si Si O O O Si Si Si O O O O O O O Si O O O Si O O Si Si O O Hf Hf O Hf Hf O Hf O O O O O Hf O O O O Hf O O Hf Hf Hf Hf Hf O Hf O O Hf Hf O O O O O O O O Hf O O Hf O Hf O O O O O Hf O O Hf O O O O O Hf O O O O Hf O Hf O O O Hf O Sc Sc O Sc O O O Sc O O Sc O Sc O O O P O O O P O", "tags": "1110001010101101001111000100110001011100111010110101001111011100011100002121211222111211111221211111222121112222222222212111111221222111211212221111111111111111111111", "positions_angstrom": [[6.94, 0.669, 9.177], [1.346, 7.74, 9.827], [7.862, 7.16, 12.18], [3.056, 2.138, 5.254], [9.836, 2.84, 7.547], [6.588, 8.017, 8.504], [9.122, 6.118, 12.227], [6.633, 6.939, 7.3], [2.802, 8.24, 9.321], [5.746, 5.693, 6.812], [4.919, 5.313, 13.301], [9.728, 3.36, 5.993], [8.869, 10.238, 10.58], [8.638, 10.444, 13.267], [7.892, 8.933, 8.349], [1.363, 0.227, 11.554], [4.562, 0.267, 6.422], [6.863, 2.815, 7.487], [6.4, 7.437, 11.587], [1.829, 2.835, 11.653], [6.179, 4.526, 13.86], [6.451, 7.362, 9.965], [1.737, 2.535, 6.088], [1.404, 1.349, 7.164], [3.181, 6.99, 6.667], [0.787, 6.206, 9.996], [0.522, 5.616, 8.496], [4.098, 9.515, 7.288], [8.617, 0.752, 11.838], [5.864, 8.919, 12.039], [2.936, 9.624, 8.44], [5.341, 8.984, 8.177], [10.031, 4.957, 6.118], [9.829, 1.833, 11.903], [1.696, 6.51, 6.266], [0.792, 1.706, 11.19], [3.689, 8.523, 10.648], [3.465, 9.859, 12.902], [3.284, 7.019, 8.302], [5.412, 4.876, 8.173], [1.803, 10.177, 13.002], [0.594, 1.766, 9.609], [3.799, 4.386, 12.552], [1.871, 3.975, 6.856], [1.799, 0.812, 14.154], [6.883, 3.196, 5.892], [2.236, 4.332, 12.118], [1.07, 4.382, 15.015], [3.531, 8.483, 6.165], [1.42, 4.674, 13.462], [0.426, 2.668, 5.132], [4.449, 9.587, 11.602], [5.512, 3.273, 8.287], [0.095, 1.511, 8.12], [9.892, 6.24, 10.799], [8.673, 4.612, 12.541], [1.858, 5.345, 10.895], [10.033, 6.595, 13.473], [6.562, 4.777, 5.763], [4.83, 0.491, 10.881], [7.192, 1.511, 11.614], [8.316, 10.317, 9.032], [9.449, 0.382, 8.022], [4.343, 6.039, 6.087], [8.344, 2.953, 5.285], [6.117, 1.356, 10.396], [5.572, 2.771, 9.825], [3.052, 8.24, 15.42], [0.892, 5.282, 6.958], [4.426, 1.811, 6.045], [4.299, 2.592, 7.468], [5.72, 2.302, 5.197], [7.366, 1.816, 23.438], [0.4, 2.888, 19.691], [2.114, 0.672, 23.857], [0.334, 8.084, 19.683], [3.866, 1.822, 23.437], [5.703, 9.458, 20.215], [7.32, 7.998, 19.682], [2.11, 5.926, 23.865], [0.363, 3.076, 21.859], [9.114, 8.365, 23.807], [2.326, 6.96, 19.535], [10.179, 3.538, 15.136], [3.843, 2.934, 19.759], [5.618, 0.672, 23.861], [2.16, 1.741, 19.757], [4.658, 1.385, 15.314], [9.184, 1.671, 20.001], [5.672, 0.339, 18.668], [7.355, 9.362, 18.112], [0.361, 5.601, 22.05], [3.861, 7.076, 23.435], [9.139, 0.283, 18.542], [9.114, 9.733, 22.328], [4.128, 2.925, 16.386], [7.431, 2.836, 19.761], [7.388, 6.706, 17.876], [0.404, 7.535, 14.883], [5.453, 6.972, 19.5], [9.111, 5.924, 23.868], [0.363, 1.818, 23.438], [5.615, 9.737, 22.332], [2.264, 0.634, 16.597], [5.613, 5.928, 23.864], [2.087, 9.406, 20.214], [0.291, 9.501, 18.273], [2.066, 4.279, 20.166], [7.366, 0.35, 22.04], [5.613, 3.114, 23.812], [9.114, 3.11, 23.82], [2.113, 9.739, 22.329], [2.11, 8.367, 23.801], [0.362, 8.327, 21.848], [7.364, 7.073, 23.437], [0.362, 0.354, 22.042], [9.113, 4.483, 22.346], [7.373, 3.073, 21.859], [5.61, 8.368, 23.807], [5.633, 1.681, 20.137], [3.864, 8.328, 21.849], [0.366, 4.222, 18.181], [1.935, 5.507, 18.194], [3.96, 9.622, 18.287], [2.179, 3.382, 15.736], [3.868, 8.241, 19.754], [4.329, 1.787, 18.039], [7.368, 8.322, 21.851], [3.862, 5.6, 22.052], [9.026, 6.963, 19.982], [3.867, 0.354, 22.045], [5.613, 4.488, 22.342], [2.115, 3.113, 23.812], [3.654, 4.245, 18.191], [9.17, 4.191, 20.228], [9.293, 7.973, 15.8], [0.362, 7.075, 23.434], [7.382, 1.39, 18.224], [5.783, 5.268, 18.185], [9.112, 0.667, 23.858], [9.042, 9.481, 20.15], [7.365, 5.6, 22.051], [2.11, 4.486, 22.341], [3.865, 3.076, 21.855], [2.005, 0.169, 18.498], [3.435, 10.43, 15.204], [5.524, 7.745, 15.756], [9.15, 5.487, 18.599], [5.61, 4.237, 20.047], [9.521, 0.524, 15.607], [1.039, 8.901, 13.566], [0.701, 1.682, 15.881], [7.257, 10.017, 15.317], [0.187, 1.555, 17.959], [7.447, 8.233, 16.361], [3.787, 6.482, 17.061], [7.998, 3.817, 14.146], [1.18, 5.812, 15.814], [7.723, 1.888, 14.494], [5.56, 4.23, 16.482], [8.257, 0.481, 14.724], [7.51, 4.199, 18.294], [5.328, 6.402, 12.18], [4.069, 6.093, 14.54], [4.112, 7.162, 15.708], [0.27, 6.738, 18.171]]}, "structure_after_r2SCAN": {"cell_angstrom": [10.5, 10.5, 29.0], "elements": "O O O O O Si Si O Si Si Si Si O O O O O O Si O O O Si O Si Si O Si Si O O O O O O Si O O O O Si O O O O Si Si Si O O O Si Si Si O O O O O O O Si O O O Si O O Si Si O O Hf Hf O Hf Hf O Hf O O O O O Hf O O O O Hf O O Hf Hf Hf Hf Hf O Hf O O Hf Hf O O O O O O O O Hf O O Hf O Hf O O O O O Hf O O Hf O O O O O Hf O O O O Hf O Hf O O O Hf O Sc Sc O Sc O O O Sc O O Sc O Sc O O O P O O O P O", "tags": "1110001010101101001111000100110001011100111010110101001111011100011100002121211222111211111221211111222121112222222222212111111221222111211212221111111111111111111111", "positions_angstrom": [[6.936, 0.659, 9.183], [1.394, 7.731, 9.849], [7.856, 7.079, 12.122], [3.056, 2.138, 5.254], [9.836, 2.84, 7.547], [6.588, 8.017, 8.504], [9.086, 5.994, 12.155], [6.633, 6.939, 7.3], [2.829, 8.239, 9.315], [5.746, 5.693, 6.812], [4.916, 5.314, 13.171], [9.728, 3.36, 5.993], [8.882, 10.221, 10.568], [8.642, 10.445, 13.25], [7.892, 8.933, 8.349], [1.409, 0.104, 11.44], [4.562, 0.267, 6.422], [6.863, 2.815, 7.487], [6.403, 7.409, 11.544], [1.93, 2.714, 11.619], [6.257, 4.67, 13.714], [6.467, 7.335, 9.935], [1.737, 2.535, 6.088], [1.404, 1.349, 7.164], [3.181, 6.99, 6.667], [0.864, 6.187, 9.979], [0.522, 5.616, 8.496], [4.098, 9.515, 7.288], [8.654, 0.741, 11.817], [5.914, 8.898, 12.023], [2.936, 9.624, 8.44], [5.341, 8.984, 8.177], [10.031, 4.957, 6.118], [9.921, 1.754, 11.924], [1.696, 6.51, 6.266], [0.86, 1.609, 11.164], [3.767, 8.51, 10.599], [3.428, 9.7, 12.853], [3.284, 7.019, 8.302], [5.412, 4.876, 8.173], [1.729, 9.855, 12.839], [0.595, 1.765, 9.602], [3.84, 4.302, 12.475], [1.871, 3.975, 6.856], [1.552, 0.345, 14.099], [6.883, 3.196, 5.892], [2.303, 4.258, 11.953], [0.98, 4.334, 14.684], [3.531, 8.483, 6.165], [1.352, 4.729, 13.159], [0.426, 2.668, 5.132], [4.491, 9.554, 11.592], [5.512, 3.273, 8.287], [0.095, 1.511, 8.12], [10.038, 6.261, 10.88], [8.599, 4.469, 12.184], [1.99, 5.233, 10.69], [9.758, 6.26, 13.615], [6.562, 4.777, 5.763], [4.864, 0.49, 10.934], [7.253, 1.538, 11.586], [8.315, 10.314, 9.027], [9.449, 0.382, 8.022], [4.343, 6.039, 6.087], [8.344, 2.953, 5.285], [6.135, 1.363, 10.408], [5.572, 2.766, 9.824], [2.712, 8.099, 15.247], [0.892, 5.282, 6.958], [4.426, 1.811, 6.045], [4.299, 2.592, 7.468], [5.72, 2.302, 5.197], [7.31, 1.795, 23.008], [0.334, 2.855, 19.297], [2.057, 0.652, 23.428], [0.267, 8.074, 19.254], [3.809, 1.802, 23.008], [5.621, 9.414, 19.794], [7.247, 7.958, 19.281], [2.054, 5.905, 23.436], [0.306, 3.055, 21.429], [9.057, 8.345, 23.377], [2.235, 6.953, 19.172], [10.093, 3.484, 14.804], [3.809, 2.882, 19.345], [5.561, 0.651, 23.431], [2.122, 1.729, 19.408], [4.569, 1.302, 14.873], [9.13, 1.639, 19.544], [5.652, 0.301, 18.271], [7.288, 9.309, 17.721], [0.304, 5.58, 21.621], [3.804, 7.055, 23.005], [9.102, 0.252, 18.056], [9.057, 9.713, 21.899], [3.985, 2.792, 15.993], [7.386, 2.791, 19.335], [7.269, 6.663, 17.404], [0.332, 7.442, 14.739], [5.404, 6.929, 19.124], [9.054, 5.903, 23.438], [0.306, 1.798, 23.008], [5.558, 9.716, 21.903], [2.373, 0.887, 16.331], [5.556, 5.907, 23.435], [2.055, 9.395, 19.791], [0.291, 9.475, 17.826], [1.986, 4.283, 19.761], [7.309, 0.33, 21.61], [5.556, 3.094, 23.383], [9.057, 3.09, 23.391], [2.056, 9.719, 21.899], [2.053, 8.346, 23.371], [0.306, 8.306, 21.418], [7.307, 7.052, 23.008], [0.306, 0.333, 21.613], [9.056, 4.462, 21.916], [7.316, 3.053, 21.429], [5.553, 8.348, 23.377], [5.608, 1.628, 19.765], [3.807, 8.307, 21.419], [0.269, 4.184, 17.789], [1.858, 5.445, 17.881], [3.911, 9.59, 17.805], [2.076, 3.253, 15.25], [3.811, 8.2, 19.308], [4.378, 1.763, 17.671], [7.311, 8.302, 21.421], [3.806, 5.58, 21.622], [8.944, 6.928, 19.545], [3.81, 0.333, 21.615], [5.556, 4.468, 21.913], [2.058, 3.093, 23.383], [3.456, 4.116, 17.742], [9.098, 4.161, 19.808], [9.226, 8.109, 15.543], [0.305, 7.054, 23.005], [7.33, 1.353, 17.813], [5.711, 5.219, 17.759], [9.055, 0.647, 23.429], [9.007, 9.452, 19.695], [7.308, 5.579, 21.622], [2.054, 4.466, 21.912], [3.808, 3.055, 21.426], [1.957, 0.176, 18.151], [3.438, 10.3, 15.08], [5.227, 7.993, 15.418], [9.079, 5.447, 18.175], [5.526, 4.201, 19.599], [9.282, 0.539, 15.65], [0.952, 8.493, 13.129], [0.655, 1.62, 15.571], [7.03, 10.069, 15.114], [0.214, 1.514, 17.611], [7.319, 8.21, 15.988], [3.784, 6.496, 16.855], [8.046, 3.825, 13.906], [1.157, 5.689, 15.576], [7.64, 1.929, 14.362], [5.389, 4.15, 16.12], [8.101, 0.513, 14.641], [7.45, 4.164, 17.863], [5.249, 6.42, 12.049], [3.986, 6.082, 14.355], [3.933, 7.177, 15.475], [0.198, 6.723, 17.754]]}, "run_times": ["melt and quench of 2 cells with the learned potential PET-MAD, 64 runs (166 atoms): 2,189 to 5,757 s each on 4 vCPUs (AMD EPYC, Intel Xeon).", "r²SCAN relaxation, 128 runs (166 atoms): 149 to 872 s each on 16 vCPUs (AMD EPYC, Intel Xeon).", "HSE06 single point, 4 runs (166 atoms): 520 to 951 s each on 16 vCPUs (AMD EPYC, Intel Xeon)."]}